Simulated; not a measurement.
{"material": "amorphous As₄₅In₁₅Se₄₀", "family": "infrared chalcogenide glasses", "design": {"base": "As", "second": "Se", "second_percent": 40, "third": "In", "third_percent": 15, "fourth": null, "fourth_percent": 0}, "nominal_atomic_percent": {"As": 45.0, "In": 15.0, "Se": 40.0}, "method": "One cell of this glass, which learned potentials quenched from the melt and DFT then relaxed. One cell's values scatter about the glass's. The melts were cooled under a load, which was chosen to bring six trial glasses near their measured densities. So fast a quench leaves more disorder than a real glass has, and the composition may really crystallise or unmix. VASP then calculated the cells in r²SCAN+rVV10 at one k-point, without spin. A cell counts as relaxed if no force is over 0.15 eV/Å. A learned potential proposes how the ions follow a strain or a field, and directions in which it slides are pinned. That can leave one cell's modulus a fifth too high. The moduli are Voigt's averages, an upper bound. Neighbours are counted within 0.4 Å of the sum of their covalent radii but not across four-membered rings, and their means are over the atoms. The mean bond length averages each kind of bond's median. The formation energy is from the elements' crystals and molecules, whose runs had their own cutoff and k-meshes, with no correction. The electrons' responses are plain r²SCAN's. The spectrum is of independent electrons on a finer mesh, with the empty bands raised by HSE06's shift. Tauc's line is fitted where α is 100,000 to 400,000 per cm. The index is at 1550 nm, from that spectrum alone. The index leaves out the defects' absorption, below the Tauc gap or under 0.25 eV in r²SCAN. A nearly gapless cell's index can be a fifth from the others'.", "check_against_measurements": {"summary": "Against measurements on chalcogenide films and glasses, this method's mean error, and its root-mean-square error in a change, were: density 3% low and 4% (32 cases, and 1 with no value); Young's modulus 14% low and 20% (32 cases); index 7% high and 11% (18 cases); dielectric constant κ 4% high and 24% (8 cases, and 2 with no value); Tauc gap 22% low and 29% (27 cases). Over amorphous materials of all sorts, they were 1% high and 2% for 50 bond lengths, and 1% high and 13% for 53 coordination numbers. Between like materials the Tauc gap did no better than predicting no change. There were too few cases to judge dielectric constant κ. No formation energy or thermal conductivity was compared.", "properties": {"density": {"bar": "met", "least_change_taken_as_resolved": "10%"}, "Young's modulus": {"bar": "missed, with an error in a change of 20%, against a bar of 13% and 44% for predicting no change", "least_change_taken_as_resolved": "22%"}, "refractive index": {"bar": "missed, with an error in a change of 11%, against a bar of 3.5% and 22% for predicting no change", "least_change_taken_as_resolved": "13%"}, "mean bond length": {"bar": "missed, with an error in a change of 2.7% among films, against a bar of 2% and 22% for predicting no change", "least_change_taken_as_resolved": "4%"}, "mean coordination number": {"bar": "missed, with an error in a change of 13% (15% among films), against a bar of 10% and 69% for predicting no change", "least_change_taken_as_resolved": "17%"}}, "failed": {"Tauc gap, between like materials": "an error in a change of 29%, against a bar of 9% and 24% for predicting no change"}}, "atoms_in_the_cell": {"As": 45, "In": 15, "Se": 40}, "density_g_per_cm3": 4.947, "youngs_modulus_gpa": 23.219, "mean_coordination": 3.04, "mean_bond_length_angstrom": 2.557, "formation_energy_ev_per_atom": -0.168, "static_dielectric_constant": 15.773, "refractive_index": 3.236, "tauc_gap_ev": 1.143, "bulk_modulus_gpa": 17.619, "shear_modulus_gpa": 9.067, "electronic_dielectric_constant": 9.552, "hse06_gap_between_levels_at_gamma_ev": 0.942, "failures": [], "structure_from_the_learned_potential": {"cubic_cell_side_angstrom": 14.007, "positions_angstrom": {"As": [[8.556, 12.186, 7.336], [0.347, 12.33, 0.327], [4.924, 8.751, 4.061], [2.242, 7.023, 3.271], [11.948, 11.885, 13.862], [6.502, 2.078, 7.185], [7.129, 5.04, 9.028], [8.947, 7.332, 0.949], [5.614, 7.142, 2.048], [8.24, 7.708, 4.803], [3.345, 5.988, 9.349], [7.195, 8.972, 1.552], [5.099, 6.743, 5.577], [4.659, 10.834, 1.819], [0.903, 0.634, 11.407], [3.148, 11.006, 9.388], [3.654, 9.132, 7.782], [12.862, 11.405, 3.436], [0.495, 10.688, 10.857], [4.172, 12.16, 5.909], [13.527, 13.743, 2.948], [1.096, 1.488, 13.755], [4.182, 7.351, 12.919], [13.902, 0.922, 5.071], [3.311, 5.224, 4.67], [2.57, 11.808, 2.849], [5.568, 11.509, 9.373], [7.121, 5.808, 0.407], [6.695, 5.834, 3.884], [12.268, 10.431, 11.953], [0.66, 10.493, 1.943], [12.808, 7.893, 10.253], [2.827, 13.195, 11.586], [2.994, 10.29, 4.773], [5.572, 10.534, 7.074], [5.97, 12.548, 3.119], [5.051, 4.211, 11.951], [5.038, 7.81, 9.353], [1.915, 11.26, 12.773], [12.115, 8.287, 13.022], [7.229, 9.734, 3.963], [6.317, 6.338, 12.198], [8.206, 3.571, 13.918], [2.933, 5.54, 11.763], [4.919, 4.05, 9.5]], "In": [[6.239, 2.287, 3.089], [12.693, 3.037, 1.898], [3.461, 0.819, 8.443], [11.444, 0.827, 8.26], [13.175, 4.19, 8.69], [10.352, 4.653, 10.93], [12.116, 11.011, 7.238], [9.884, 0.47, 4.346], [10.563, 7.355, 7.259], [4.594, 0.35, 13.308], [13.281, 4.835, 5.243], [9.512, 8.347, 12.529], [7.63, 12.481, 13.646], [13.064, 6.831, 2.276], [10.472, 12.152, 10.594]], "Se": [[11.193, 4.863, 7.038], [2.022, 2.262, 10.051], [9.598, 7.105, 10.178], [0.991, 3.945, 7.016], [7.352, 0.9, 5.128], [11.473, 4.932, 3.161], [7.96, 7.695, 7.137], [4.751, 0.38, 2.156], [8.485, 10.745, 11.893], [12.863, 12.813, 8.972], [7.362, 4.253, 6.716], [4.472, 4.239, 2.778], [3.215, 2.545, 13.859], [1.1, 8.374, 10.751], [11.841, 8.876, 1.342], [8.569, 2.98, 2.216], [11.714, 1.816, 5.817], [1.295, 5.804, 1.425], [11.406, 0.638, 2.161], [11.192, 13.767, 12.575], [2.372, 12.496, 7.586], [5.103, 11.561, 13.623], [9.756, 10.461, 8.505], [0.624, 2.763, 3.701], [12.933, 8.388, 7.816], [10.131, 12.084, 5.485], [11.983, 2.436, 10.194], [5.726, 13.851, 9.273], [13.134, 5.596, 10.851], [13.596, 3.333, 13.537], [4.503, 9.1, 11.324], [0.223, 7.317, 4.662], [8.189, 12.544, 2.185], [9.053, 0.016, 8.871], [0.032, 11.245, 5.49], [4.276, 2.19, 6.339], [7.052, 0.736, 12.624], [10.373, 4.507, 13.57], [8.165, 3.305, 10.272], [10.558, 8.102, 4.636]]}}, "structure_relaxed_by_dft": {"cubic_cell_side_angstrom": 14.045, "positions_angstrom": {"As": [[8.614, 12.238, 7.153], [0.184, 12.392, 0.274], [5.063, 8.783, 4.397], [2.302, 6.972, 3.205], [11.816, 11.997, 13.815], [6.663, 1.978, 7.108], [7.281, 5.022, 8.86], [8.66, 7.258, 0.884], [5.161, 7.543, 2.245], [8.955, 7.72, 4.606], [3.489, 5.96, 9.204], [7.01, 9.007, 1.502], [5.207, 6.585, 5.608], [4.508, 10.837, 1.956], [0.883, 0.621, 11.309], [3.097, 11.014, 9.483], [3.59, 9.192, 7.79], [12.991, 11.63, 3.408], [0.476, 10.629, 10.93], [3.815, 12.282, 5.923], [13.74, 13.956, 2.787], [0.943, 1.433, 13.71], [4.293, 7.135, 12.846], [0.141, 1.055, 4.994], [3.296, 5.172, 4.678], [2.379, 11.951, 2.766], [5.547, 11.455, 9.311], [6.991, 5.531, 0.375], [6.495, 5.924, 3.543], [12.212, 10.433, 12.011], [0.559, 10.515, 1.861], [12.913, 7.843, 10.465], [2.818, 13.237, 11.647], [2.359, 10.548, 4.821], [5.382, 10.667, 6.931], [5.848, 12.506, 3.302], [5.061, 3.968, 11.776], [5.104, 7.861, 9.298], [1.831, 11.327, 12.841], [12.002, 8.328, 13.213], [7.426, 9.534, 3.916], [6.38, 6.048, 12.115], [8.567, 3.634, 13.942], [2.985, 5.395, 11.592], [5.06, 4.004, 9.318]], "In": [[6.521, 2.031, 2.869], [12.807, 3.266, 1.886], [3.674, 0.842, 8.592], [11.71, 0.58, 8.245], [13.131, 4.053, 8.675], [10.365, 4.961, 11.047], [11.959, 10.568, 7.089], [10.13, 0.583, 4.416], [10.593, 7.301, 7.627], [4.393, 0.389, 13.504], [13.338, 4.982, 5.331], [9.383, 8.495, 12.654], [7.459, 12.614, 13.788], [13.069, 7.057, 2.376], [10.416, 12.044, 10.512]], "Se": [[11.161, 4.831, 7.053], [2.136, 2.288, 10.107], [9.458, 7.316, 10.205], [1.033, 4.137, 7.079], [7.536, 0.825, 5.086], [11.527, 5.085, 3.268], [8.07, 7.644, 6.797], [4.617, 0.361, 2.379], [8.36, 10.899, 11.993], [12.843, 12.384, 8.829], [7.499, 4.15, 6.58], [4.819, 4.246, 2.913], [3.0, 2.572, 0.042], [1.11, 8.3, 11.15], [11.667, 9.036, 1.465], [8.748, 3.172, 2.293], [12.031, 1.81, 5.881], [1.153, 5.83, 1.406], [11.556, 0.788, 2.168], [11.241, 13.804, 12.351], [2.294, 12.639, 7.826], [4.967, 11.606, 13.809], [9.535, 10.405, 8.467], [0.722, 2.972, 3.661], [13.124, 8.177, 8.086], [10.273, 12.145, 5.364], [12.142, 2.211, 10.17], [5.852, 13.761, 9.554], [13.077, 5.501, 10.897], [13.387, 3.183, 13.446], [4.548, 8.985, 11.377], [0.338, 7.433, 4.697], [8.036, 12.584, 2.305], [9.192, 14.04, 8.68], [0.182, 11.595, 5.486], [4.415, 1.908, 6.28], [6.875, 0.961, 13.025], [10.567, 4.949, 13.685], [8.419, 3.399, 10.219], [11.219, 8.63, 5.216]]}}, "run_times": ["melt and quench on a learned NEP in LAMMPS, and an anneal on PET-MAD-S 1.6, 6 runs (100 atoms): 1,106 to 1,192 s each on 4 vCPUs (AMD EPYC).", "r²SCAN+rVV10 relaxation in VASP, 6 runs (100 atoms): 365 to 1,096 s each on 16 vCPUs (AMD EPYC).", "r²SCAN response to a field in VASP, 4 runs (100 atoms): 1,203 to 2,266 s each on 16 vCPUs (AMD EPYC, Intel Xeon).", "r²SCAN+rVV10 force constants in VASP, 4 runs (100 atoms): 610 to 704 s each on 16 vCPUs (AMD EPYC).", "r²SCAN+rVV10 elastic constants in VASP, 6 runs (100 atoms): 802 to 1,045 s each on 16 vCPUs (AMD EPYC, Intel Xeon).", "HSE06 levels in VASP, 4 runs (100 atoms): 132 to 209 s each on 16 vCPUs (AMD EPYC, Intel Xeon).", "r²SCAN optical spectrum in VASP, 4 runs (100 atoms): 461 to 568 s each on 16 vCPUs (AMD EPYC, Intel Xeon)."]}